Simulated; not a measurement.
{"formula": "RbHS2O7", "space_group": "P2_1/c", "property": "effective masses", "method": {"name": "r²SCAN without spin–orbit coupling or phonons, as the bare bands' conductivity masses, averaged over each edge's carriers at 300 K", "program": "The DFT code and BoltzTraP2 26.3.1", "known_error": "We have no test on bands as narrow as its holes', whose masses depend strongly on the functional, and whose real carriers often hop as small polarons, while in our tests the electrons' masses of 12 semiconductors were 8% off HSE06's."}, "notes": ["A carrier's mass is the harmonic mean over directions.", "The distance to the next band is the least at one k-point, among the states within 0.1 eV of the edge.", "A density-of-states mass gives the effective density of states at 300 K, and can lie under the conductivity mass where a band isn't parabolic.", "Values are capped at 50 mₑ. A heavier mass is only rough, and the interpolation's noise can make it far too light.", "Coordinates of k are in the reciprocal axes of the conventional cell.", "The remaining notes are on the crystal's structure and ground state.", "The gap in r²SCAN is typically 20 to 30% too narrow, by our tests."], "caution": "Some of these results are doubtful; see the notes after them.", "structure": {"cell": {"a": 7.316, "b": 10.857, "c": 8.614, "beta": 106.52}, "sites": [["Rb", "4e", 0.1563, 0.1997, 0.0336], ["H", "4e", 0.393, 0.5522, 0.2067], ["S", "4e", 0.1795, 0.5568, 0.8912], ["S", "4e", 0.4163, 0.5947, 0.679], ["O", "4e", 0.0205, 0.6253, 0.7928], ["O", "4e", 0.1877, 0.0718, 0.3543], ["O", "4e", 0.2258, 0.5878, 0.0619], ["O", "4e", 0.2424, 0.5925, 0.5509], ["O", "4e", 0.3747, 0.6197, 0.8479], ["O", "4e", 0.4377, 0.1815, 0.823], ["O", "4e", 0.4935, 0.0383, 0.1941]], "relaxed_in": "r²SCAN", "starting_structure": "a calculated one from the Materials Project"}, "values": {"electron_mass_mₑ": 0.65, "electron_masses_by_direction_mₑ": {"at 8° from [10−1]": 0.54, "across that direction": 0.72}, "electron_density_of_states_mass_mₑ": 0.64, "effective_density_of_conduction_states_at_300_K_per_cm3": 1.3e+19, "conduction_bottom_at": "Γ", "distance_to_the_next_conduction_band_eV": 0.57, "hole_mass_mₑ": "over 50", "hole_masses_by_direction_mₑ": {"along b": 47, "at 3° from the normal to the bc plane": "over 50", "at 3° from c": "over 50"}, "hole_density_of_states_mass_mₑ": 21, "effective_density_of_valence_states_at_300_K_per_cm3": 2.4e+21, "valence_top_at": "near k = (0.16, 0, 0.17)", "distance_to_the_next_valence_band_eV": 0.0}, "ground_state": {"method": "r²SCAN", "program": "dft", "energy_above_hull_meV_per_atom": 0, "magnetic_order": "none"}, "notes_on_the_results": {"notes": ["The valence band comes within 0.02 eV of its top at Γ too.", "Holes, whose edge lies at a point near k = (0.16, 0, 0.17): 46.7 mₑ along b, 53 at 3° from the normal to the bc plane and 63 at 3° from c, with a harmonic mean of 53. Their band comes within 0.02 eV of that edge at Γ, where the gap counts as direct. Their density-of-states mass, with all bands and valleys, is 20.9 mₑ. At the edge's own wavevector, the next band lies 0.04 eV lower. Among the states within 0.1 eV of the edge, that vertical distance falls to zero.", "A check of the slopes at some points suggests that the interpolation makes the holes about 8% too heavy."]}, "run_times": {"this_property": ["r²SCAN single point with band energies, 6 runs (44 atoms, 20 k-points): from 9 s (bands at 1 k-point) to 2.2 min (bands at 320 k-points) on 16 vCPUs (AMD EPYC), summing to 4.9 min.", "BoltzTraP2, band interpolation and Boltzmann transport (44 atoms, 6 bands, 312 irreducible k-points): 4 s on 4 vCPUs (AMD EPYC).", "Together these used 79 vCPU-minutes."]}}